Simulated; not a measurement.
{"formula": "TiNiAu2", "space_group": "Pmmn", "property": "plasma frequency and Fermi velocity", "method": {"name": "r²SCAN", "program": "The DFT code and BoltzTraP2 26.3.1", "known_error": "In our tests on 28 metals, its plasma frequencies missed the measured ones by 13% in the median and were mostly too high, most of all in the magnets Fe and FeSn, at 1.7 and 2.6 times the measured."}, "notes": ["BoltzTraP2 interpolated the bands from 384 irreducible k-points. The sums over the Fermi surface are at 300 K, without spin–orbit coupling. The plasma frequency is Drude's, unscreened. All electrons are taken to have one mean free path λ, which isn't calculated. Correlations that make electrons heavier are left out.", "These are the figures of the magnetic order that is given, and can change much with that order."], "caution": "The crystal's structure or ground state is in some doubt; see the notes after the results.", "values": {"plasma_frequency_eV": 3.23, "rms_fermi_velocity_1e5_m_per_s": 3.59, "resistivity_times_mean_free_path_1e-16_ohm_m2": 18.6, "lowest_plasma_frequency_eV": 1.83, "highest_plasma_frequency_eV": 4.11, "resistivity_times_mean_free_path_along_best_axis_1e-16_ohm_m2": 11.1, "resistivity_times_mean_free_path_along_worst_axis_1e-16_ohm_m2": 48.4}, "structure": {"origin_choice": 2, "cell": {"a": 4.578, "b": 5.414, "c": 4.864}, "sites": [["Ti", "2a", 0.25, 0.25, 0.1439], ["Ni", "2b", 0.25, 0.75, 0.1471], ["Au", "4e", 0.25, 0.5015, 0.6678]], "relaxed_in": "r²SCAN", "starting_structure": "a calculated one from the Alexandria database"}, "ground_state": {"method": "r²SCAN", "program": "dft", "energy_above_hull_meV_per_atom": 72, "magnetic_order": "antiferromagnetic", "kind_of_order_is_decided_in_this_method": false}, "notes_on_the_results": {"notes": ["The plasma frequency is 4.11 eV along b, 3.32 along a and 1.83 along c, with a root mean square of 3.23. On their own k-mesh, these sums have 0.46 states per eV and atom at the Fermi level.", "The resistivity times λ is 11.1 × 10⁻¹⁶ Ω m² along b, 19.9 along a and 48.4 along c, with a harmonic mean of 18.6.", "The remaining notes are on the crystal's structure and ground state.", "The magnetic order is undecided, since the lowest states are too close to rank with confidence. Only some starts reach its moments, and DFT often gives such a metal moments that the real one lacks, so this one's may not be real."]}, "run_times": {"this_property": ["r²SCAN single point with band energies, 5 runs (16 atoms, 392 k-points, spin-polarised): from 20 s (bands at 69 k-points) to 90 s (bands at 320 k-points) on 16 vCPUs (AMD EPYC), summing to 5.0 min.", "BoltzTraP2, band interpolation and Boltzmann transport, 3 runs (16 atoms, 18 bands): from 4 s (69 irreducible k-points) to 4 s (384 irreducible k-points) on 4 vCPUs (Intel Xeon), summing to 12 s.", "Together these used 81 vCPU-minutes."]}}